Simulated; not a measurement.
{"formula": "C10H6N2O4", "space_group": "P-1", "property": "point defect", "of": {"defect": "C vacancy", "site": ["C", "2i", 0.0602, 0.3358, 0.177]}, "method": {"name": "r²SCAN+rVV10 supercell at one k-point, searched from several starting structures in PBEsol, corrected for its size, and set against HSE06's band edges", "program": "VASP 6.6.1, with our DFT code for the band edges and the permittivity, and pydefect 0.10.1 for the correction"}, "notes": ["The remaining notes are on the crystal's structure and ground state.", "In a crystal of molecules, the gap in r²SCAN+rVV10 was typically 35 to 45% narrower than by G₀W₀ in our tests."], "caution": "Some of these results are doubtful; see the notes after them.", "values": {"host_band_gap_eV": 2.84, "stable_charges": [0], "transition_levels": [], "formation_energy_with_fermi_level_at_valence_band_top_eV": {"0": 0.09}, "formation_energy_with_fermi_level_in_mid_gap_eV": 0.09, "growth_for_these_energies": {"chemical_potentials_from_elements_at_0_K_eV": {"C": 0.0}, "in_equilibrium_with": ["the phases into which the crystal would decompose, in its place", "elemental C", "solid C₃H₃O₃N₃ from the Materials Project", "solid CO₂ from the Materials Project"]}}, "structure": {"cell": {"a": 7.494, "b": 7.036, "c": 9.085, "alpha": 111.64, "beta": 104.01, "gamma": 91.12}, "sites": [["C", "2i", 0.0243, 0.192, 0.2433], ["C", "2i", 0.0602, 0.3358, 0.177], ["C", "2i", 0.0997, 0.2274, 0.4065], ["C", "2i", 0.1722, 0.5161, 0.2766], ["C", "2i", 0.2165, 0.4107, 0.5133], ["C", "2i", 0.2526, 0.5579, 0.4452], ["C", "2i", 0.3006, 0.468, 0.6851], ["C", "2i", 0.3696, 0.7424, 0.5438], ["C", "2i", 0.417, 0.6471, 0.7798], ["C", "2i", 0.4511, 0.7816, 0.7063], ["H", "2i", 0.0009, 0.6967, 0.952], ["H", "2i", 0.0692, 0.1127, 0.4519], ["H", "2i", 0.0653, 0.95, 0.8345], ["H", "2i", 0.2041, 0.6288, 0.2285], ["H", "2i", 0.3965, 0.8512, 0.4907], ["H", "2i", 0.4818, 0.6819, 0.908], ["O", "2i", 0.2071, 0.159, 0.6979], ["O", "2i", 0.293, 0.4278, 0.9242], ["O", "2i", 0.3349, 0.0112, 0.0551], ["O", "2i", 0.4021, 0.9061, 0.2556], ["N", "2i", 0.2648, 0.3424, 0.7747], ["N", "2i", 0.4203, 0.0322, 0.1943]], "relaxed_in": "r²SCAN+rVV10", "starting_structure": "a measured one from the Crystallography Open Database"}, "ground_state": {"method": "r²SCAN+rVV10", "program": "our DFT code", "energy_above_hull_meV_per_atom": 511, "magnetic_order": "none"}, "notes_on_the_results": {"notes": ["Charges from +2 to −2 were calculated, in a supercell of 88 atoms whose images lie 9.2 Å apart. There, at one mean-value k-point, away from Γ, VASP relaxed nine defect structures with PBEsol, and then, with r²SCAN+rVV10, the best at each charge that the defect held. A relaxation stops, often at its first step in the second functional, once it is predicted to gain under 4 meV more in the first or 8 meV in the second, and that gain is counted. One that runs out of steps may have up to 50 meV left. The size correction (after Kumagai and Oba) uses a static permittivity of 2.7 to 4.7 by axis. Of two sites it is on the one that is lowest at a charge of 0, by 1.43 eV in PBEsol. Its other charges were started only there, and on another site its levels may differ. Of the ten sites that C has, only three were calculated.", "Aligned by the mean electrostatic potential, HSE06's valence-band top lies 0.27 eV below r²SCAN+rVV10's, and its conduction-band bottom 0.41 eV above r²SCAN+rVV10's, whose gap is 2.16 eV with the supercell's settings. Unless it is said below, a deep level stays put while those edges move, so its depth changes by that edge's shift.", "The defect is neutral at every Fermi level, with no level in the gap.", "At a charge of 0, one H atom nearby moves 2.2 Å, into the empty site, and then has 1 C at 1.10 Å, while one other H atom moves 1.3 Å towards the site, and 3 atoms have between them formed 1 C–H bond of 1.10 Å and 1 C–C bond of 1.49 Å.", "By these energies the crystal can't form from H₂, N₂ and O₂ at 1000 K and 1 bar (−0.71 eV for H, −1.03 eV for N and −1.10 eV for O), so, of the growths that its competing phases allow, the one that needs the least of those gases is taken, whether or not it is the best. These energies put the crystal 511 meV per atom above its competing phases of other formulas, so it is taken as level with them, which narrows the chemical potentials' range or fixes them.", "It didn't settle on every site, so a lower one may have been missed.", "No growth is in equilibrium with so unstable a crystal. Its own atoms' chemical potentials are on average 0.51 eV higher than those that are used, and one element's may be many times that, which would shift the formation energies, but not the levels.", "Only the nearest neighbours are listed, so longer bonds may be left out. HSE06 often makes so wide a gap too narrow, by a few tenths of an eV or, in the widest, by over 2 eV, so levels may lie further from one edge or both than is given, and one just inside the true gap may be missed. The edges' error also passes into the formation energies of charged states, and of those with a shallow or localised carrier.", "The remaining notes are on the crystal's structure and ground state.", "The crystal's relaxation moved far from the starting structure.", "Its volume ends 10% smaller and its cell's b ends 9% shorter than in the measured structure from which it began. The calculation leaves out thermal and zero-point expansion."], "on_the_method": {"known_error": "This sort of defect wasn't checked systematically, but donors' levels deeper than 0.1 eV were 0.4 eV from measured ones on average, and anion vacancies' 0.6 eV; formation energies were 0.5 eV off for Schottky and Frenkel pairs, nearly all in halides, and a like calculation of neutral oxygen vacancies was 0.8 eV off."}}, "run_times": {"this_property": ["Our DFT code, r²SCAN single point, 2 runs (44 atoms): 10 s (96 k-points) and 11 s (36 k-points) on 16 vCPUs (AMD EPYC).", "Our DFT code, r²SCAN single point with band energies, 3 runs (44 atoms): from 11 s (48 k-points, bands at 4 k-points) to 17 s (36 k-points, bands at 69 k-points) on 16 vCPUs, summing to 40 s.", "Our DFT code, HSE06 single point with band energies (44 atoms, 36 k-points, bands at 3 k-points): 4.1 min on 32 vCPUs (Intel Xeon).", "Our DFT code, r²SCAN DFPT Γ-point phonons, permittivity and Born charges with their ground state (44 atoms, 36 k-points, further k-points of its own for the field's response): 2.9 min on 16 vCPUs (Intel Xeon).", "pydefect, finite-size charge corrections, 7 runs: 2 to 3 s each on 4 vCPUs (Intel Xeon), summing to 15 s.", "Its runs, timed or not, include those on the perfect crystal, and any on an element, but not those behind its hull of competing phases."]}}